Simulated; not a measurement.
{"formula": "CaGa2O4", "space_group": "Pna2_1", "property": "point defect", "of": {"defect": "La on Ca's site", "site": ["Ca", "4a", 0.1144, 0.0027, 0]}, "method": {"name": "HSE06 supercell at one k-point, with the atoms held where r²SCAN left them after a search in PBEsol, and corrected for its size", "program": "VASP 6.6.1, with our DFT code for the band gap and the permittivities, and pydefect 0.10.1 for the correction", "known_error": "Twenty donors' levels were 0.13 eV from measured ones on average, but the eight deeper than 0.1 eV were 0.3 off and the worst 1.2."}, "notes": ["Charges from +1 to −1 were calculated, in a supercell of 112 atoms whose images lie 12.0 Å apart. There, at one mean-value k-point, away from Γ, VASP relaxed eleven defect structures with PBEsol, and then, with r²SCAN, the best at each charge that the defect held. A relaxation stops, often at its first step in the second functional, once it is predicted to gain under 4 meV more in the first or 8 meV in the second, and that gain is counted. One that runs out of steps may have up to 50 meV left. The size correction (after Kumagai and Oba) uses a static permittivity of 10.7 to 12.6 by axis. Of two sites it is on the one that is lowest at a charge of +1, by 0.25 eV in PBEsol. Its other charges were started only there, and on another site its levels may differ.", "Only the nearest neighbours are listed, so longer bonds may be left out.", "The remaining notes are on the crystal's structure and ground state.", "The gap in r²SCAN is typically 20 to 30% too narrow, by our tests."], "caution": "Some of these results are doubtful; see the notes after them.", "structure": {"cell": {"a": 10.329, "b": 7.727, "c": 9.133}, "sites": [["Ca", "4a", 0.1144, 0.0027, 0], ["Ca", "4a", 0.1796, 0.4933, 0.0482], ["Ga", "4a", 0.094, 0.6853, 0.6717], ["Ga", "4a", 0.1166, 0.2838, 0.6729], ["Ga", "4a", 0.129, 0.6917, 0.3448], ["Ga", "4a", 0.1517, 0.2399, 0.3458], ["O", "4a", 0.0314, 0.4764, 0.6081], ["O", "4a", 0.0423, 0.2404, 0.8529], ["O", "4a", 0.047, 0.1729, 0.1944], ["O", "4a", 0.0921, 0.1338, 0.5157], ["O", "4a", 0.1798, 0.6578, 0.8443], ["O", "4a", 0.1974, 0.4706, 0.3193], ["O", "4a", 0.2058, 0.7455, 0.5223], ["O", "4a", 0.2037, 0.7946, 0.1789]], "relaxed_in": "r²SCAN", "starting_structure": "a measured one from the Crystallography Open Database"}, "values": {"host_band_gap_eV": 4.87, "stable_charges": [1, 0], "transition_levels": [{"charges": "+1/0", "above_valence_band_eV": 4.83, "below_conduction_band_eV": 0.04, "kind": "shallow donor"}]}, "ground_state": {"method": "r²SCAN", "program": "our DFT code", "energy_above_hull_meV_per_atom": 0, "magnetic_order": "none"}, "notes_on_the_results": {"notes": ["VASP then ran HSE06 on two of the defect's structures and on the perfect cell, with the atoms held. Those are the states that were stable in r²SCAN or might become so, with any other spin that lay lowest in PBEsol but that neither of the two could hold, and the hybrid hasn't tested any other charge. The valence-band top is the perfect cell's highest level, moved by r²SCAN's step from its k-point to the true top, and the gap of 4.9 eV is HSE06's by our DFT code.", "As the Fermi level rises through the gap, the defect's charge goes from +1 to 0. (+1/0) is shallow: no deeper state of its electron was found, and a hydrogen-like model with a calculated band mass of 0.37 free-electron masses binds it by roughly 0.038 eV. No negative state was found to be stable in the gap.", "Counting from the valence-band top, the study from r²SCAN's energies, in the same gap, has (+1/0) shallow, about 0.038 eV from the conduction-band bottom by a hydrogen-like model.", "At a charge of +1, it has 7 O at 2.40 to 2.76 Å, where Ca had 6 O at 2.32 to 2.65 Å.", "In HSE06 some of the charge is in a band at a charge of 0, so that state is left out.", "Where La has a partly filled d or f shell, its levels are less sure, since its structures and spins come from semilocal functionals, and a hybrid too can misplace such a shell. At a charge of −1 the extra electrons spread widely from each of the search's usual starting structures that settled in PBEsol, whose conduction band lies too low. So four distorted starting structures were relaxed again at a k-point where that band lies 0.73 eV higher. None gave a settled structure with those electrons localised in the gap. A DX centre isn't ruled out.", "These further numbers aren't settled. A state at a charge of 0 isn't counted, since some of the charge is in a band. If it is counted, then by HSE06's own states, at +1 and 0, (+1/0) lies 0.23 eV inside the conduction band. The energy of so spread an electron depends on the cell. At its one k-point, the perfect crystal's lowest empty level lies 0.42 eV above the conduction-band bottom, and the electron gains up to 0.09 eV by exchange with itself.", "A shallow level's depth isn't the hybrid's own, since the model takes its mass and permittivity from the study in r²SCAN. HSE06 often makes so wide a gap too narrow, by a few tenths of an eV or, in the widest, by over 2 eV, so levels may lie further from one edge or both than is given, and one just inside the true gap may be missed."]}, "run_times": {"this_property": ["Our DFT code, r²SCAN single point (56 atoms, 3×3×3 k-mesh): 32 s on 4 vCPUs (AMD EPYC 9R05).", "Our DFT code, HSE06 single point (56 atoms, 8 k-points): 94 s on 32 vCPUs (AMD EPYC).", "Our DFT code, r²SCAN single point with band energies (56 atoms, 36 k-points, bands at 4 k-points): 30 s on 16 vCPUs (Intel Xeon).", "Our DFT code, r²SCAN DFPT Γ-point phonons, permittivity and Born charges with their ground state (56 atoms, 3×3×3 k-mesh, further k-points of its own for the field's response): 15 min on 16 vCPUs (Intel Xeon).", "pydefect, finite-size charge corrections, 11 runs: 2 to 3 s each on 4 vCPUs (AMD EPYC), summing to 29 s.", "Its runs, timed or not, include those on the perfect crystal, and the semilocal search for the defect's structures."]}}